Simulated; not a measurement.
{"formula": "C22H36N4O8", "space_group": "P-1", "property": "electric field gradients and quadrupole couplings", "method": {"name": "r²SCAN+rVV10", "program": "dft", "known_error": "In our tests on 74 crystals, 83 quadrupole couplings of various elements lay typically 10% from the measured ones, and within 25% four times in five, though small ones can be far off."}, "notes": ["The gradients are for atoms at rest. Vzz is the tensor's principal value of largest size. A coupling is the size of eQVzz/h, for the isotope's tabulated quadrupole moment Q (Stone, IAEA, INDC(NDS)-0833, 2021). A site's number counts its element's sites in the structure's order.", "Our tests had no ²H, and no ¹⁴N in a molecule. Where water or a CH₃, NH₃ or NH₄ group turns, a measured coupling is an average, and can be far smaller.", "The remaining notes are on the crystal's structure and ground state.", "In a crystal of molecules, the gap in r²SCAN+rVV10 was typically 35 to 45% narrower than by G₀W₀ in our tests."], "caution": "Some of these results are doubtful; see the notes after them.", "structure": {"cell": {"a": 7.644, "b": 9.038, "c": 9.102, "alpha": 72.05, "beta": 76.2, "gamma": 79.05}, "sites": [["C", "2i", 0.0076, 0.2565, 0.4732], ["C", "2i", 0.0525, 0.5985, 0.6205], ["C", "2i", 0.0987, 0.2579, 0.2183], ["C", "2i", 0.1034, 0.1661, 0.371], ["C", "2i", 0.1761, 0.2208, 0.0679], ["C", "2i", 0.2929, 0.9669, 0.7392], ["C", "2i", 0.3147, 0.6986, 0.1849], ["C", "2i", 0.3215, 0.651, 0.9435], ["C", "2i", 0.3576, 0.1257, 0.681], ["C", "2i", 0.4196, 0.6983, 0.7746], ["C", "2i", 0.4382, 0.7149, 0.2841], ["H", "2i", 0.0157, 0.7791, 0.3999], ["H", "2i", 0.0301, 0.5059, 0.8648], ["H", "2i", 0.1279, 0.4952, 0.5893], ["H", "2i", 0.1689, 0.0472, 0.403], ["H", "2i", 0.1829, 0.7118, 0.9585], ["H", "2i", 0.1928, 0.9612, 0.673], ["H", "2i", 0.2088, 0.8, 0.1673], ["H", "2i", 0.2276, 0.9461, 0.8637], ["H", "2i", 0.2472, 0.593, 0.2472], ["H", "2i", 0.2438, 0.2176, 0.6904], ["H", "2i", 0.312, 0.5249, 0.9777], ["H", "2i", 0.3413, 0.6707, 0.7014], ["H", "2i", 0.3622, 0.7117, 0.4028], ["H", "2i", 0.4011, 0.1275, 0.8959], ["H", "2i", 0.4309, 0.146, 0.5591], ["H", "2i", 0.4193, 0.9595, 0.2033], ["H", "2i", 0.4494, 0.3803, 0.7102], ["H", "2i", 0.4446, 0.3675, 0.238], ["O", "2i", 0.1474, 0.3204, 0.9418], ["O", "2i", 0.2696, 0.0873, 0.0735], ["O", "2i", 0.4215, 0.6868, 0.0386], ["O", "2i", 0.4497, 0.858, 0.7178], ["N", "2i", 0.003, 0.4006, 0.2267], ["N", "2i", 0.4802, 0.1364, 0.7809]], "relaxed_in": "r²SCAN+rVV10", "starting_structure": "a measured one from the Crystallography Open Database"}, "values": {"sites": {"C1": {"Vzz_1e21_V_per_m2": 1.37, "asymmetry": 0.06}, "C2": {"Vzz_1e21_V_per_m2": -1.98, "asymmetry": 0.18}, "C3": {"Vzz_1e21_V_per_m2": -1.91, "asymmetry": 0.77}, "C4": {"Vzz_1e21_V_per_m2": 1.88, "asymmetry": 0.08}, "C5": {"Vzz_1e21_V_per_m2": 3.45, "asymmetry": 0.23}, "C6": {"Vzz_1e21_V_per_m2": 3.54, "asymmetry": 0.26}, "C7": {"Vzz_1e21_V_per_m2": 3.35, "asymmetry": 0.26}, "C8": {"Vzz_1e21_V_per_m2": 4.01, "asymmetry": 0.15}, "C9": {"Vzz_1e21_V_per_m2": 3.57, "asymmetry": 0.18}, "C10": {"Vzz_1e21_V_per_m2": 3.76, "asymmetry": 0.13}, "C11": {"Vzz_1e21_V_per_m2": 3.37, "asymmetry": 0.16}, "H1": {"Vzz_1e21_V_per_m2": 3.03, "asymmetry": 0.06, "isotope": "2H", "quadrupole_coupling_size_MHz": 0.21, "highest_NQR_line_MHz": 0.161}, "H2": {"Vzz_1e21_V_per_m2": 2.78, "asymmetry": 0.13, "isotope": "2H", "quadrupole_coupling_size_MHz": 0.192, "highest_NQR_line_MHz": 0.151}, "H3": {"Vzz_1e21_V_per_m2": 2.98, "asymmetry": 0.09, "isotope": "2H", "quadrupole_coupling_size_MHz": 0.206, "highest_NQR_line_MHz": 0.159}, "H4": {"Vzz_1e21_V_per_m2": 3.05, "asymmetry": 0.06, "isotope": "2H", "quadrupole_coupling_size_MHz": 0.211, "highest_NQR_line_MHz": 0.161}, "H5": {"Vzz_1e21_V_per_m2": 2.59, "asymmetry": 0.09, "isotope": "2H", "quadrupole_coupling_size_MHz": 0.179, "highest_NQR_line_MHz": 0.138}, "H6": {"Vzz_1e21_V_per_m2": 2.58, "asymmetry": 0.07, "isotope": "2H", "quadrupole_coupling_size_MHz": 0.179, "highest_NQR_line_MHz": 0.137}, "H7": {"Vzz_1e21_V_per_m2": 2.54, "asymmetry": 0.08, "isotope": "2H", "quadrupole_coupling_size_MHz": 0.176, "highest_NQR_line_MHz": 0.135}, "H8": {"Vzz_1e21_V_per_m2": 2.59, "asymmetry": 0.07, "isotope": "2H", "quadrupole_coupling_size_MHz": 0.179, "highest_NQR_line_MHz": 0.137}, "H9": {"Vzz_1e21_V_per_m2": 2.56, "asymmetry": 0.07, "isotope": "2H", "quadrupole_coupling_size_MHz": 0.177, "highest_NQR_line_MHz": 0.135}, "H10": {"Vzz_1e21_V_per_m2": 2.72, "asymmetry": 0.07, "isotope": "2H", "quadrupole_coupling_size_MHz": 0.188, "highest_NQR_line_MHz": 0.144}, "H11": {"Vzz_1e21_V_per_m2": 2.56, "asymmetry": 0.08, "isotope": "2H", "quadrupole_coupling_size_MHz": 0.177, "highest_NQR_line_MHz": 0.136}, "H12": {"Vzz_1e21_V_per_m2": 2.58, "asymmetry": 0.07, "isotope": "2H", "quadrupole_coupling_size_MHz": 0.178, "highest_NQR_line_MHz": 0.137}, "H13": {"Vzz_1e21_V_per_m2": 2.66, "asymmetry": 0.07, "isotope": "2H", "quadrupole_coupling_size_MHz": 0.184, "highest_NQR_line_MHz": 0.141}, "H14": {"Vzz_1e21_V_per_m2": 1.83, "asymmetry": 0.03, "isotope": "2H", "quadrupole_coupling_size_MHz": 0.126, "highest_NQR_line_MHz": 0.096}, "H15": {"Vzz_1e21_V_per_m2": 2.6, "asymmetry": 0.07, "isotope": "2H", "quadrupole_coupling_size_MHz": 0.18, "highest_NQR_line_MHz": 0.138}, "H16": {"Vzz_1e21_V_per_m2": 2.46, "asymmetry": 0.06, "isotope": "2H", "quadrupole_coupling_size_MHz": 0.17, "highest_NQR_line_MHz": 0.13}, "H17": {"Vzz_1e21_V_per_m2": 2.68, "asymmetry": 0.08, "isotope": "2H", "quadrupole_coupling_size_MHz": 0.185, "highest_NQR_line_MHz": 0.142}, "H18": {"Vzz_1e21_V_per_m2": 2.72, "asymmetry": 0.07, "isotope": "2H", "quadrupole_coupling_size_MHz": 0.188, "highest_NQR_line_MHz": 0.144}, "O1": {"Vzz_1e21_V_per_m2": -12.5, "asymmetry": 0.6, "isotope": "17O", "quadrupole_coupling_size_MHz": 7.76, "highest_NQR_line_MHz": 2.19}, "O2": {"Vzz_1e21_V_per_m2": -10.9, "asymmetry": 0.87, "isotope": "17O", "quadrupole_coupling_size_MHz": 6.77, "highest_NQR_line_MHz": 1.83}, "O3": {"Vzz_1e21_V_per_m2": -19.0, "asymmetry": 0.9, "isotope": "17O", "quadrupole_coupling_size_MHz": 11.8, "highest_NQR_line_MHz": 3.16}, "O4": {"Vzz_1e21_V_per_m2": -18.9, "asymmetry": 0.94, "isotope": "17O", "quadrupole_coupling_size_MHz": 11.7, "highest_NQR_line_MHz": 3.12}, "N1": {"Vzz_1e21_V_per_m2": -3.65, "asymmetry": 0.68, "Vzz_axis": "at 90° to the line to its nearest atom, an H", "isotope": "14N", "quadrupole_coupling_size_MHz": 1.81, "highest_NQR_line_MHz": 1.66}, "N2": {"Vzz_1e21_V_per_m2": -3.35, "asymmetry": 0.77, "Vzz_axis": "at 51° to the line to its nearest atom, an H", "isotope": "14N", "quadrupole_coupling_size_MHz": 1.66, "highest_NQR_line_MHz": 1.56}}}, "ground_state": {"method": "r²SCAN+rVV10", "program": "dft", "energy_above_hull_meV_per_atom": 179, "magnetic_order": "none"}, "notes_on_the_results": {"notes": ["By Löwdin's projections, N1's p orbital along the axis of Vzz holds 1.48 electrons, and the two across it 1.25 each on average; N2's p orbital along the axis of Vzz holds 1.44 electrons, and the two across it 1.26 each on average. These counts move charge from anions to cations, so they compare only between sites with like neighbours, and to about 0.03 electron. In our tests such counts followed large changes of a gradient, but not always those of about 10%.", "Where the asymmetry is near 1, Vzz's sign and axis say little.", "The remaining notes are on the crystal's structure and ground state.", "Its volume ends 6% smaller than in the measured structure from which it began. The calculation leaves out thermal and zero-point expansion."]}, "run_times": {"this_property": ["r²SCAN+rVV10 single point with electric field gradients (70 atoms, 64 k-points): 50 s on 16 vCPUs (Intel Xeon).", "r²SCAN+rVV10 single point (70 atoms, 64 k-points): 39 s on 16 vCPUs (Intel Xeon).", "Together these used 24 vCPU-minutes."]}}